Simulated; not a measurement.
{"formula": "As2Se3", "space_group": "P2_1/c", "property": "dielectric response", "method": {"name": "r²SCAN perturbation theory for the field, and r²SCAN+rVV10 finite displacements for the vibrations, at 0 K", "program": "dft", "known_error": "In our tests against measurements, in r²SCAN, electronic permittivities of main-group and closed-shell compounds were typically 4% too high (65 crystals), and static ones under 20 were 4% off (85, mostly measured at room temperature)."}, "notes": ["In our tests on crystals that have gaps under 1.5 eV and no Pb or Bi, the electronic permittivity was up to 40% off.", "The indices and the reflectance, at normal incidence, hold well below the gap and above the vibrations, and the polarisability is by Clausius and Mossotti's relation. A single permittivity is a mean over directions, and the single index and the reflectance follow from the mean electronic permittivity. The principal indices are listed lowest first, and the birefringence is their spread.", "Tensors have x along a and y in the plane of a and b, and a Born tensor is that of the atom at its site's listed position, with a row for each direction of the field. An element's sites are numbered in the structure's order.", "The listed frequencies are harmonic, at Γ and transverse, with each degenerate set given once. Stability away from Γ wasn't calculated.", "The remaining notes are on the crystal's structure and ground state.", "The gap in r²SCAN+rVV10 is typically 20 to 30% too narrow, by our tests."], "caution": "Some of these results are doubtful; see the notes after them.", "values": {"static_permittivity": 11.5, "electronic_permittivity": 9.06, "ionic_permittivity": 2.4, "refractive_index": 3.01, "principal_refractive_indices": [2.639, 2.994, 3.356], "birefringence": 0.717, "reflectance_below_the_gap": 0.251, "electronic_polarisability_Å3_per_formula_unit": 22.8, "static_permittivity_tensor": [[12.1, 0, -0.2], [0, 7.35, 0], [-0.2, 0, 14.9]], "electronic_permittivity_tensor": [[8.97, 0, -0.04], [0, 6.96, 0], [-0.04, 0, 11.3]], "born_charges_e": [{"site": "As1", "mean": 1.9, "tensor": [[2.06, -0.51, -0.14], [-0.2, 1.02, 0.23], [0.46, 0.72, 2.64]]}, {"site": "As2", "mean": 1.97, "tensor": [[2.2, -0.55, 0.07], [-0.24, 0.93, 0.16], [-0.45, -0.51, 2.78]]}, {"site": "Se1", "mean": -1.17, "tensor": [[-1.62, 0.05, -0.37], [-0.06, -0.29, 0.22], [-0.19, 0.21, -1.61]]}, {"site": "Se2", "mean": -1.37, "tensor": [[-1.5, -0.05, 0.56], [0.23, -0.92, 0.02], [0.31, 0.12, -1.69]]}, {"site": "Se3", "mean": -1.33, "tensor": [[-1.14, -0.11, -0.11], [-0.1, -0.74, -0.11], [-0.12, -0.13, -2.12]]}], "infrared_active_frequencies_cm-1": [37, 48, 51, 72, 74, 90, 94, 100, 105, 106, 107, 121, 127, 130, 143, 196, 197, 216, 223, 227, 232, 245, 250, 251, 253, 273, 277], "permittivity_that_each_adds": [0.04, 0.0, 0.02, 0.0, 0.01, 0.42, 0.01, 0.01, 0.19, 0.12, 0.02, 0.0, 0.0, 0.07, 0.0, 0.72, 0.0, 0.42, 0.01, 0.24, 0.0, 0.01, 0.01, 0.02, 0.01, 0.0, 0.05], "other_optical_frequencies_cm-1": [20, 30, 48, 49, 51, 54, 73, 76, 87, 89, 103, 104, 109, 110, 118, 132, 136, 146, 197, 200, 214, 220, 230, 236, 246, 248, 250, 250, 274, 282], "highest_polar_longitudinal_frequency_cm-1": 281}, "measured": ["Measured on As2Se3 (phase not stated): electronic permittivity 8.8 (along c, 300 K).", "Measured: refractive index 2.966 (monoclinic, single crystal, at 632 nm, principal index n2, smaller of two listed).", "Measured: refractive index 3.24 (monoclinic, single crystal, at 632 nm, principal index n1, larger of two listed).", "Measured on As2Se3 (amorphous): static permittivity 8.87 (298 K, at wavelength 10^8 um (about 3 MHz)).", "Measured on As2Se3 (amorphous): static permittivity 9.", "Measured on As2Se3 (amorphous, vitreous): static permittivity 9.7 (at 36 GHz)."], "structure": {"cell": {"a": 4.327, "b": 10.003, "c": 12.799, "beta": 109.23}, "sites": [["As", "4e", 0.1073, 0.1756, 0.4892], ["As", "4e", 0.3739, 0.1972, 0.7646], ["Se", "4e", 0.1292, 0.6195, 0.5972], ["Se", "4e", 0.3163, 0.0914, 0.3468], ["Se", "4e", 0.441, 0.7022, 0.3782]], "relaxed_in": "r²SCAN+rVV10", "starting_structure": "a measured one from the Crystallography Open Database"}, "ground_state": {"method": "r²SCAN+rVV10", "program": "dft", "energy_above_hull_meV_per_atom": 0, "magnetic_order": "none"}, "notes_on_the_results": {"notes": ["Light that passes straight through the layers has indices of 2.994 and 3.356, which differ by 0.361.", "Of the 2.40 that the ions add to the mean permittivity, 0.72 comes from the vibration at 196 cm⁻¹ (kinetic energy 52% Se and 48% As), 0.42 from that at 216 cm⁻¹ (52% As and 48% Se) and 0.42 from that at 90 cm⁻¹ (79% Se and 21% As). The polar vibrations' mean frequency, weighted by what each adds and taken over inverse squares, is 138 cm⁻¹. That leaves out those under 90 cm⁻¹, which together add only 0.07.", "The lowest optical vibration's kinetic energy is 62% Se and 38% As, and the highest one's 57% As and 43% Se.", "The lowest vibration at Γ, at 20 cm⁻¹, is too near zero to tell whether the crystal would distort.", "The structure's symmetry forbids piezoelectricity."]}, "run_times": {"this_property": ["r²SCAN+rVV10 finite-difference Γ-point phonons with their ground state (20 atoms, 45 k-points): 32 min on 16 vCPUs (Intel Xeon).", "r²SCAN DFPT permittivity and Born charges with their ground state (20 atoms, 45 k-points, 96-point k-mesh for the field's response in a reduced basis): 8.3 min on 16 vCPUs (AMD EPYC).", "Together these used 11 vCPU-hours."]}}